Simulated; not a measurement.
{"formula": "Zr4CoAg", "space_group": "P4/mmm", "property": "Bader charges", "method": {"name": "r²SCAN, with Bader's analysis of the density", "program": "our DFT code", "known_error": "In our tests on over 100 crystals, our DFT code's and VASP's mean charges of an element differed by 0.01 e in the median, and by about 0.3 e at most, in perchlorates, where our DFT code's match a calculation with all the electrons."}, "notes": ["Sites are numbered by element in the order of the structure's list, and are given only where an element's atoms differ by 0.05 e or more.", "A Bader charge is not an oxidation state: in a salt it's usually smaller, and in an alloy it also counts how the atoms share the space.", "Our own script averages the atoms' charges, and gives any maximum of the density on a bond between two like atoms of a non-metal or metalloid to those atoms.", "Electrons between the atoms, as in an electride, count as an atom's unless the density has a maximum there.", "The remaining notes are on the crystal's structure and ground state.", "r²SCAN puts the magnetic metals Cr, Fe and Co too low in energy beside many of their compounds, so one that has been made can seem unstable, most of all where that element is among its competing phases.", "r²SCAN can give a metal moments that are too large, or that the real one lacks, and can choose the wrong order."], "caution": "The crystal's structure or ground state is in some doubt; see the notes after the results.", "values": {"mean_charges_e": {"Zr": 0.63, "Co": -1.38, "Ag": -1.13}, "charges_of_unlike_sites_e": {"Zr1": 0.39, "Zr2": 0.86}, "mean_basin_volumes_Å3": {"Zr": 19.1, "Co": 19.7, "Ag": 24.0}}, "structure": {"cell": {"a": 3.226, "c": 11.518}, "sites": [["Zr", "2g", 0, 0, 0.3267], ["Zr", "2h", 0.5, 0.5, 0.1408], ["Co", "1a", 0, 0, 0], ["Ag", "1d", 0.5, 0.5, 0.5]], "relaxed_in": "r²SCAN", "starting_structure": "a calculated one, made by putting other elements into a structure from the Materials Project or the Crystallography Open Database and relaxing it with the learned potential PET-OMat"}, "ground_state": {"method": "r²SCAN", "program": "our DFT code", "energy_above_hull_meV_per_atom": 4, "magnetic_order": "antiferromagnetic", "kind_of_order_is_decided_in_this_method": false}, "notes_on_the_results": {"notes": ["The remaining notes are on the crystal's structure and ground state.", "The magnetic order is undecided, since the lowest states are too close to rank with confidence."]}, "run_times": {"this_property": ["Our DFT code, r²SCAN single point with Bader charges (12 atoms, 484 k-points, spin-polarised): 44 s on 16 vCPUs (Intel Xeon)."]}}